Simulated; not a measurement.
{"formula": "ZnGaCr4Se8", "space_group": "F-43m", "property": "orbital make-up of the electronic states", "method": {"name": "r²SCAN, with Löwdin's projections of the states", "program": "our DFT code", "known_error": "In our tests on 61 crystals, our DFT code and VASP agreed within 0.05 eV on a centre and 1 point on a share nine times in ten, but another choice of orbitals often changes a share by 10 to 60% of itself, and typically moves a centre by 0.1 eV, or by 0.3 for an early metal's d and 0.7 for a metal's p."}, "notes": ["Our DFT code projects the states on free atoms' orbitals, made orthogonal by Löwdin's method, and our own script averages over energy, so counts and shares are approximate.", "A shell's centre is the mean energy of the middle 80% of its filled states, over all its element's atoms, and its marks are the means around their 10% and 90% points. Its count includes its share of the bonds, so a formally empty shell has one too.", "In our tests against measurement (in arXiv:1505.05245 and arXiv:2007.11150), r²SCAN put the d states of Zn and Cd 1.6 to 3.2 eV too high.", "Energies are from the Fermi level, and states are counted down to −17 eV. A shell may have gaps between its marks, so its centre is a mean and needn't be a level. Weight in a distant band can pull a mark far out, and the centre too.", "Densities of states are of both spins, and are converged to about 5%, except beside narrow peaks and in dips. Those at the Fermi level are averaged over about 0.1 eV, so beside a steep edge they take in its tail.", "The rest of the states lies in shells that aren't named, such as most elements' outer s, or in no orbital, as between the atoms. Most metals' empty p shells aren't projected on, so their neighbours' counts and shares take in part of that weight.", "These states are calculated without spin–orbit coupling, which would split Se 4p.", "The remaining notes are on the crystal's structure and ground state.", "Without a U, r²SCAN can turn an insulating sulfide or selenide with moments into a metal, as r²SCAN did GaV₄S₈ in our tests, though most such metals had no gap in HSE06 either.", "r²SCAN can give a metal moments that are too large, or that the real one lacks, and can choose the wrong order."], "structure": {"cell": {"a": 10.603}, "sites": [["Zn", "4a", 0, 0, 0], ["Ga", "4c", 0.25, 0.25, 0.25], ["Cr", "16e", 0.6268, 0.6268, 0.6268], ["Se", "16e", 0.3846, 0.3846, 0.3846], ["Se", "16e", 0.8659, 0.8659, 0.8659]], "relaxed_in": "r²SCAN", "starting_structure": "a guess, made by putting other elements into another crystal's structure, and relaxing or resizing it with learned potentials"}, "values": {"filled_shells": {"Zn 3d": {"electrons_per_atom": 10.0, "centre_eV": -7.89, "lower_mark_eV": -8.0, "upper_mark_eV": -7.6}, "Ga 4s": {"electrons_per_atom": 1.1, "centre_eV": -7.98, "lower_mark_eV": -14.5, "upper_mark_eV": -2.7}, "Ga 4p": {"electrons_per_atom": 1.6, "centre_eV": null, "lower_mark_eV": null, "upper_mark_eV": -2.7}, "Cr 3d": {"electrons_per_atom": 4.7, "centre_eV": -2.99, "lower_mark_eV": -5.4, "upper_mark_eV": -1.8}, "Se 4p": {"electrons_per_atom": 4.7, "centre_eV": -3.91, "lower_mark_eV": -6.2, "upper_mark_eV": -2.0}}, "states_at_the_fermi_level_per_eV_per_atom": 0.38, "mean_states_per_eV_per_atom_in_ranges_from_the_fermi_level": {"−1.5 to 0 eV": 0.15, "−0.3 to 0 eV": 0.22, "0 to 0.3 eV": 0.3, "0 to 1.5 eV": 0.51}, "shares_at_the_fermi_level_percent": {"Cr 3d": 55, "Se 4p": 21, "Ga 4s": 6, "Ga 4p": 3, "the rest": 15}, "states_at_the_fermi_level_per_eV_per_atom_of_its_element": {"Zn 3d": 0.004, "Ga 4s": 0.33, "Ga 4p": 0.15, "Cr 3d": 0.74, "Se 4p": 0.14}}, "ground_state": {"method": "r²SCAN", "program": "our DFT code", "energy_above_hull_meV_per_atom": 18, "magnetic_order": "ferromagnetic"}, "notes_on_the_results": {"notes": ["Part of Ga 4p lies far down, among the s bands, which pull its lower mark down to −14.2 eV, and can pull its centre too, which comes out at −7.00 eV, so neither is given as a value.", "Within 1.5 eV of the Fermi level the density of states, per eV and atom and averaged over about 0.1 eV, is highest (0.93) at +1.25 eV. Unaveraged, it is under 0.002, as in a gap or a very light band, from about −1.12 to −0.87 eV."]}, "run_times": {"this_property": ["Our DFT code, r²SCAN single point with density of states (14 atoms, 6×6×6 k-mesh, 11×11×11 k-mesh for the density of states, spin-polarised): 77 s on 16 vCPUs (AMD EPYC)."]}}